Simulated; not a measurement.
{"formula": "Rb3Nd2AcS6", "space_group": "C2/m", "property": "band gap", "method": {"name": "HSE06, without phonons or spin–orbit coupling", "program": "our DFT code", "known_error": "In our tests on six semiconductors with 4f electrons in the core, HSE06's gap was narrower than the measured one, mostly an edge of absorption, by 0.35 eV on average and by up to 0.6."}, "notes": ["Real 4f levels can lie within the gap, and absorb light below it.", "The gap with spin–orbit coupling isn't calculated, since our PAW files with 4f electrons in the core are only scalar-relativistic.", "Spin–orbit coupling, which is left out, may narrow this gap.", "Coordinates of k are in the reciprocal axes of the conventional cell.", "The remaining notes are on the crystal's structure and ground state.", "Nd is calculated as trivalent, with its 4f electrons held in the core, so their moment and levels are left out. Its PAW file is pslibrary's, regenerated with an added f projector that was set by agreement with VASP."], "values": {"band_gap_eV": 3.34, "gap_type": "indirect", "valence_top_at": "Γ", "conduction_bottom_at": "zone-boundary point k = (0, 1, 0)", "least_direct_gap_eV": 3.56, "least_direct_gap_at": "zone-boundary point k = (0, 1, 0)", "band_gap_with_spin_orbit_eV": null}, "structure": {"cell": {"a": 7.403, "b": 12.823, "c": 8.02, "beta": 107.94}, "sites": [["Rb", "2a", 0, 0, 0], ["Rb", "4g", 0, 0.3344, 0], ["Nd", "4h", 0, 0.1668, 0.5], ["Ac", "2d", 0, 0.5, 0.5], ["S", "4i", 0.2227, 0, 0.7021], ["S", "8j", 0.2399, 0.3276, 0.7022]], "relaxed_in": "r²SCAN+rVV10", "starting_structure": "a calculated one from the Alexandria database"}, "ground_state": {"method": "r²SCAN+rVV10", "program": "our DFT code", "energy_above_hull_meV_per_atom": 5, "band_gap_eV": 2.74, "magnetic_order_without_4f_moments": "none"}, "run_times": {"this_property": ["Our DFT code, HSE06 single point with band energies (12 atoms, 3×3×3 k-mesh, bands at 7 k-points): 6.3 min on 16 vCPUs (Intel Xeon)."]}}